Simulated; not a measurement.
{"formula": "YAgSi", "space_group": "P-62m", "property": "Seebeck coefficient against doping and temperature", "of": {"carriers": "holes"}, "method": {"name": "Boltzmann equation at a constant relaxation time, on HSE06's bands with spin–orbit coupling, as our own script fitted them to its levels and r²SCAN's", "program": "The DFT code and BoltzTraP2 26.3.1", "known_error": "In our tests on five undoped semimetals at 300 K, it had the wrong sign in two, and missed the measured coefficients by 8 to 79 μV/K, while it gave another, Fe₂VAl, a false gap of about 1 eV. In later tests with the DFT code on ScAs and WSi₂, whose bands overlap by over 1 eV, it had the right signs, and missed their small coefficients by up to 7 μV/K. Our only test on a doped crystal whose bands overlap by over 0.1 eV in r²SCAN was Cu₃SbSe₄, which is really a semiconductor, and there it missed measured coefficients by up to 370 μV/K."}, "notes": ["BoltzTraP2 interpolated the bands from 421 k-points that symmetry leaves distinct, and misses further points near the edges by about 2 meV.", "Each mass is that of one parabolic band with as many holes and the same conductivity or Seebeck coefficient. Those are of the holes alone, and count the undoped crystal's own among them.", "The values without an axis are for grains of all orientations side by side.", "While one sign of carrier conducts, the coefficient depends on how the relaxation time changes with energy, and not on its length. The second set of values has scattering in proportion to the density of states, which in doped crystals missed measurements by more, nearly always falling short, and sometimes had the wrong sign. Among undoped semimetals it had the measured sign in CoSi, NbP, NbAs, TaAs and ScAs, but on r²SCAN's bands not in Fe₂VAl.", "Doping only moves the Fermi level in the static crystal's bands, which is crude at 10²¹ per cm³. Phonon drag and polarons are left out, and whether the crystal can be so doped or so heated isn't calculated."], "caution": "Some of these results are doubtful; see the notes after them.", "values": {"net_doping_per_cm3": [1e+18, 1e+19, 1e+20, 1e+21], "seebeck_coefficient_microvolt_per_K": {"300 K": [-21, -21, -17, 33], "600 K": [-21, -20, -11, 53], "900 K": [-13, -12, -3, 63]}, "seebeck_coefficient_with_scattering_by_density_of_states_microvolt_per_K": {"300 K": [-27, -26, -21, 30], "600 K": [-29, -28, -19, 37], "900 K": [-22, -22, -15, 30]}, "seebeck_coefficient_by_axis_microvolt_per_K": {"a": {"300 K": [-6, -6, -1, 38], "600 K": [1, 2, 13, 62], "900 K": [14, 15, 25, 77]}, "c": {"300 K": [-30, -30, -27, 29], "600 K": [-34, -33, -26, 45], "900 K": [-30, -29, -22, 49]}}, "conductivity_over_relaxation_time_1e18_per_ohm_m_s": {"300 K": [31, 31, 30, 52], "600 K": [35, 35, 34, 52], "900 K": [41, 41, 41, 55]}, "conductivity_over_relaxation_time_by_axis_1e18_per_ohm_m_s": {"a": {"300 K": [17, 17, 17, 37], "600 K": [20, 20, 20, 37], "900 K": [24, 24, 24, 39]}, "c": {"300 K": [60, 59, 55, 82], "600 K": [67, 67, 64, 82], "900 K": [76, 76, 74, 87]}}, "undoped_seebeck_coefficient_microvolt_per_K": {"300 K": -22, "600 K": -21, "900 K": -13}, "undoped_seebeck_coefficient_with_scattering_by_density_of_states_microvolt_per_K": {"300 K": -27, "600 K": -29, "900 K": -22}, "undoped_seebeck_coefficient_by_axis_microvolt_per_K": {"a": {"300 K": -6, "600 K": 1, "900 K": 14}, "c": {"300 K": -30, "600 K": -34, "900 K": -30}}, "undoped_conductivity_over_relaxation_time_1e18_per_ohm_m_s": {"300 K": 31, "600 K": 35, "900 K": 41}, "undoped_conductivity_over_relaxation_time_by_axis_1e18_per_ohm_m_s": {"a": {"300 K": 17, "600 K": 20, "900 K": 24}, "c": {"300 K": 60, "600 K": 67, "900 K": 76}}, "undoped_carriers_of_each_sign_per_cm3": {"300 K": 1.8e+20, "600 K": 2.3e+20, "900 K": 3.1e+20}, "fermi_level_below_the_valence_band_top_eV": {"300 K": [0.15, 0.15, 0.17, 0.34], "600 K": [0.15, 0.15, 0.17, 0.34], "900 K": [0.14, 0.15, 0.16, 0.33]}, "conductivity_mass_in_electron_masses": {"300 K": [0.41, 0.41, 0.45, 0.54], "600 K": [0.47, 0.47, 0.48, 0.56], "900 K": [0.51, 0.51, 0.52, 0.58]}, "seebeck_mass_in_electron_masses": {"300 K": [0.75, 0.75, 0.81, 1.2], "600 K": [0.95, 0.95, 0.99, 1.1], "900 K": [1.0, 1.0, 1.1, 1.1]}, "highest_power_factor_over_relaxation_time_1e10_W_per_m_K2_s": {"300 K": 7.4, "600 K": 15, "900 K": 21}, "doping_at_that_power_factor_per_cm3": {"300 K": 8e+20, "600 K": 1e+21, "900 K": 1e+21}, "seebeck_coefficient_at_that_power_factor_microvolt_per_K": {"300 K": 42, "600 K": 53, "900 K": 63}, "overlap_of_these_bands_eV": 0.25}, "structure": {"cell": {"a": 7.041, "c": 4.191}, "sites": [["Y", "3f", 0.4173, 0, 0], ["Ag", "3g", 0.7503, 0, 0.5], ["Si", "1a", 0, 0, 0], ["Si", "2d", "1/3", "2/3", 0.5]], "relaxed_in": "r²SCAN", "starting_structure": "a calculated one from the Materials Project"}, "ground_state": {"method": "r²SCAN", "program": "dft", "energy_above_hull_meV_per_atom": 0, "magnetic_order": "none"}, "notes_on_the_results": {"notes": ["The bands are r²SCAN's, corrected by a fit to HSE06's own levels at 39 k-points. Near the edges the fit misses a point that is left out of it by about 7 meV, on average.", "The bands have an overlap of 0.25 eV, against an overlap of 0.26 eV in r²SCAN with spin–orbit coupling. A narrow gap or an overlap can change much with the method, and these results with it. HSE06 was made self-consistent on a thin k-mesh, which can widen a narrow gap by about 0.05 eV.", "Within 0.3 eV of their top, the valence bands have maxima at a point near k = (0, 0, 0.1) (2 valleys) and at Γ (one valley, shared by 2 bands, 0.05 eV lower). Here k is in the reciprocal axes of the conventional cell. Valleys with a barrier of under 15 meV between them count as one.", "If the real crystal has a gap, even HSE06 may leave it too narrow or closed, since the structure was relaxed without one, which can move the bonds that set it.", "The undoped crystal's own electrons and holes change the coefficient by 10 μV/K or more up to 10²⁰ per cm³ at 300 K, up to 10²¹ at 600 K and up to 10²¹ at 900 K, and the second set's often at heavier doping and lower temperature too. Those values, of which some even have their sign reversed, hang on the overlap, and on giving electrons and holes the same relaxation time.", "The undoped values hang on the overlap, and the coefficient above all on the assumption that electrons and holes have the same relaxation time.", "The highest power factor is sought among the dopings of 10¹⁷ to 10²¹ per cm³ that give the coefficient the carriers' own sign, and leave the Fermi level within 0.5 eV of the overlap. At 600 and 900 K it is still rising at one of those limits. At 300, 600 and 900 K its coefficient is under 100 μV/K in size, so the carriers' own conduction of heat would leave a poor thermoelectric."]}, "run_times": {"this_property": ["r²SCAN+SOC single point with band energies, 9 runs (9 atoms, 360 k-points): from 17 s (bands at 3 k-points) to 50 s (bands at 94 k-points) on 16 vCPUs (AMD EPYC), summing to 5.0 min.", "Gaussian-process model of a hybrid's correction to the bands, 3 runs: 2 to 3 s each on 4 vCPUs (AMD EPYC), summing to 7 s.", "HSE06+SOC single point with band energies, 2 runs (9 atoms, 36 k-points, light settings): 5.9 min (bands at 12 k-points) and 8.7 min (bands at 18 k-points) on 16 vCPUs (AMD EPYC).", "BoltzTraP2, band interpolation and Boltzmann transport (9 atoms, 18 bands, 421 irreducible k-points): 22 s on 4 vCPUs (AMD EPYC).", "BoltzTraP2, band interpolation and search for valleys (9 atoms, 18 bands, 421 irreducible k-points): 17 s on 4 vCPUs (AMD EPYC).", "Together these used 5.3 vCPU-hours."]}}